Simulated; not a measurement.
{"subject": "Diffusion of one Mo adatom on one layer of pseudomorphic Rh on Cu(111)", "series": ["Adatoms on one layer of pseudomorphic Rh on Cu(111), in which the adatom changes", "Mo adatoms on Cu(111), with a pseudomorphic cap beneath them, in which the cap changes"], "substrate": "The cell has Cu₄₈Rh₁₆ and one adatom, in 10.08 × 10.08 Å at 60°, and is 21.7 Å high. It was cut from the fcc crystal (a = 3.564 Å in PBEsol), with close-packed rows along x, and its lowest 32 atoms are held. The added element's arrangement is a chosen model, begun on the sites that continue the metal's own stacking, and wasn't compared with others, such as mixed, clustered or misfitted ones. The clean slab was relaxed in each semilocal method, also from one random shake, which found nothing lower by over 0.02 eV. No other reconstruction was tried, whatever the real face does.", "method": {"PBEsol": "Plane-wave PAW in the DFT code, with a cutoff of 420 eV (the middle of a smooth one), 3 × 3 k-points centred on Γ, Gaussian smearing of 0.15 eV extrapolated to zero, and a dipole correction. Spin is collinear, with a free moment. Each site and saddle is converged to 0.03 eV/Å on DFT's own forces, and each saddle's DFT curvature along its path is negative or nearly zero, unless a doubt says otherwise. Forces had an SCF tolerance of 1e-6 eV an atom, which is looser than the default. Each energy had the default, and the program's search for lower electronic states. In a magnetic slab that search keeps the order of the slab's moments.", "r²SCAN+rVV10": "Converged in the same way at its own lattice constant (-0.1%), with a cutoff of 450 eV. Its points began at PBEsol's, and it had no search of its own for other sites or paths.", "RPBE": "Converged in the same way at its own lattice constant (+3.1%), with a cutoff of 420 eV. Its points began at PBEsol's, and it had no search of its own for other sites or paths.", "search": "The learned potential PET-MAD-S v1.6.0 and then PET-OMAD-S v1.0.0, corrected to this case's 25 PBEsol points, proposed the structures. From 6 unlike places it found 2 sites and traced 2 paths between sites, and 4 exchanges with one surface atom, of which DFT followed the lowest if it came within about 0.6 eV of the hops. Every energy here is DFT's, but which sites a saddle joins, and the stability of each point in other directions, rest on that corrected potential. An exchange that DFT didn't follow can still end far below the adatom's lowest site.", "left_out": "The energies have no zero-point or thermal part, and no spin–orbit coupling. The cell is neutral, and the surface has no defects but those named."}, "known_errors": ["No measurement on a strained, capped, alloyed or partly covered metal was compared. Against 87 measured barriers on flat faces, mostly of metals, r²SCAN+rVV10's median error is 26% (0.08 eV), more often too high than too low, which misses our mark of 20%. Between cases that share an adatom or a substrate and differ by over 0.1 eV, it has the right order in 169 of 186 pairs, with a mean error of 47% of the mean difference. The measurements have errors too, and those of different laboratories sometimes differ severalfold. On the 67 that all three have, the median errors are 25% in r²SCAN+rVV10, 26% in PBEsol and 19% in RPBE.", "Against 26 measured adsorption energies of metal atoms, nearly all on metals, r²SCAN+rVV10's median error is 26% (0.53 eV; always guessing the measured median gives 15%), and it binds too strongly in 21. That misses our mark of 10%.", "A harder search from other starts, begun on another potential, was made for 24 random cases of this sort. It changed none of 31 barriers by over 0.03 eV, and 2 more had a value in only one of the searches. Rearranged structures are only met by chance, and it met one over 0.1 eV below the usual search's lowest in 1 of those cases. In one its lowest site was 1.6 eV (20%) higher.", "In 15 random cases on flat metals, two more layers with a finer k-mesh and more vacuum changed barriers by a mean of 0.01 eV (2% of their mean size) and at most 0.03 eV, and adsorption energies by a mean of 0.04 eV (1% or less of their mean size) and at most 0.14 eV. In 1 case the larger cell gave no barrier. In one more the two cells' lowest sites were unlike structures, 2.8 eV apart.", "In 11 random cases on flat metals, a wider cell changed barriers by a mean of 0.01 eV (3% of their mean size) and at most 0.07 eV, and adsorption energies by a mean of 0.04 eV (1% of their mean size) and at most 0.11 eV. In one more the two cells' lowest sites were unlike structures, 1.1 eV apart."], "meanings": "An adsorption energy is from the clean slab and the free atom, and is negative where the atom binds. A barrier for hopping is the highest saddle on the lowest route that was found from the adatom's lowest site to a copy of it, less that site's energy. A structure counts as rearranged, and not as a site, if an atom of the slab has left its place, or if the adatom lies over 2 Å below where it would touch the slab from above (by covalent radii).", "doubts": ["Some of these results are doubtful; see the notes after them."], "energies_eV": {"barrier for hopping, in the easiest direction": {"PBEsol": 0.3, "r²SCAN+rVV10": 0.297, "RPBE": 0.326}, "adsorption energy": {"PBEsol": -5.332, "r²SCAN+rVV10": -4.071, "RPBE": -4.192}}, "agreement_between_methods": ["The barrier for hopping spans 0.029 eV among these 3 methods, or 9% of their mean size.", "The adsorption energy spans 1.261 eV among these 3 methods, or 28% of their mean size.", "They agree on the sign of each energy that more than one of them gives."], "rates_per_second": {"about": "At 25, 100, 250 and 400 °C, for crossing one copy of that saddle from the site that its barrier counts from, by transition-state theory with no tunnelling or recrossing. The prefactors haven't been checked against measurements, and an error of 0.1 eV in a barrier changes a rate 49-fold at 25 °C and 5.6-fold at 400 °C.", "hopping, in the easiest direction": {"prefactor": "6.2e12, 7.8e12, 1.1e13, 1.4e13 (assumed to be kT/h, so these rates may be tenfold off or more)", "PBEsol": "5.3e7, 6.9e8, 1.4e10, 8.0e10", "r²SCAN+rVV10": "5.9e7, 7.6e8, 1.5e10, 8.4e10", "RPBE": "1.9e7, 3.1e8, 7.9e9, 5.1e10", "fastest_over_slowest": "3.1, 2.5, 1.9, 1.6"}}, "routes_in_PBEsol": {"barrier for hopping, in the easiest direction": "Routes of this height span the whole plane. On the corrected potential one of them has 2 moves, of 1.5 and 1.5 Å, and advances by (-1.3, 2.2) Å."}, "sites_and_saddles_in_PBEsol": {"lowest site": {"place": "an hcp hollow (above an atom of the second layer)", "nearest_neighbours_A": "3 Rh at 2.27", "height_over_the_clean_slab's_outermost_atom_A": 1.93, "most_displaced_atom_of_the_slab": "Rh, by 0.28 Å", "adatom's_Bader_charge_e": 0.72, "adatom's_Hirshfeld_moment_muB": 0.0, "change_in_the_work_function_eV": -1.18, "atoms_around_the_adatom_A": "Mo 0.00 0.00 0.00; Rh 1.34 0.77 -1.67; Rh -1.34 0.77 -1.67; Rh 0.00 -1.54 -1.67; Rh 2.52 -1.45 -2.02; Rh 0.00 2.91 -2.02; Rh -2.52 -1.45 -2.02; Cu 0.00 0.00 -3.93"}, "saddle of the hop": {"energy_over_the_lowest_site_eV": 0.3, "place": "0.3 Å from an fcc hollow (above no atom of the second layer)", "nearest_neighbours_A": "1 Rh at 2.28, 2 Rh at 2.29", "height_over_the_clean_slab's_outermost_atom_A": 1.87, "most_displaced_atom_of_the_slab": "Rh, by 0.49 Å", "adatom's_Bader_charge_e": 0.73, "adatom's_Hirshfeld_moment_muB": 0.0, "change_in_the_work_function_eV": -1.13, "adatom's_rough_share_of_the_motion_along_the_path": 0.37, "atoms_around_the_adatom_A": "Mo 0.00 0.00 0.00; Rh -0.29 1.37 -1.80; Rh 1.04 -0.94 -1.81; Rh -1.58 -0.91 -1.38; Rh 2.26 1.31 -1.70; Rh -0.28 -3.08 -1.89; Rh -2.81 1.30 -1.89; Rh 3.51 -0.88 -1.89; Rh 0.99 3.49 -1.89; Cu 1.01 0.58 -3.98"}, "other site 1": {"energy_over_the_lowest_site_eV": 0.249, "place": "an fcc hollow (above no atom of the second layer)", "nearest_neighbours_A": "3 Rh at 2.28", "height_over_the_clean_slab's_outermost_atom_A": 1.95, "most_displaced_atom_of_the_slab": "Rh, by 0.28 Å", "adatom's_Bader_charge_e": 0.72, "adatom's_Hirshfeld_moment_muB": 0.0, "change_in_the_work_function_eV": -1.2, "atoms_around_the_adatom_A": "Mo 0.00 0.00 0.00; Rh 0.00 1.53 -1.68; Rh -1.33 -0.76 -1.68; Rh 1.32 -0.76 -1.69; Rh 2.52 1.46 -2.01; Rh 0.00 -2.92 -2.01; Rh -2.53 1.46 -2.01"}}, "clean_surface": {"work_function_eV": {"PBEsol": 5.51, "r²SCAN+rVV10": 5.47, "RPBE": 5.22}, "top_layer's_d_band_centre_from_the_Fermi_level_eV": {"PBEsol": {"Rh": -1.93}}, "largest_Hirshfeld_moment_of_an_atom_muB": {"PBEsol": 0.0, "r²SCAN+rVV10": 0.46, "RPBE": 0.0}}, "free_atom": {"moment_muB": {"PBEsol": 6.0, "r²SCAN+rVV10": 6.0, "RPBE": 6.0}}, "notes_on_the_results": {"doubts": ["For the lowest site, saddle of the hop and other site 1, the program warned in r²SCAN+rVV10 that it couldn't confirm the electronic state as the lowest.", "The clean slab is magnetic in r²SCAN+rVV10 (up to 0.46 μB on an atom), but not in PBEsol and RPBE. That magnetism may be an error of the functional, which its values then carry."]}, "run_times": ["r²SCAN+rVV10 relaxation of a bulk metal in the DFT code (1 atoms): 8 s on 8 vCPUs (AMD EPYC).", "r²SCAN+rVV10 relaxation of a clean slab (64 atoms): 806 s on 16 vCPUs (AMD EPYC).", "PBEsol relaxation of a bulk metal in the DFT code (1 atoms): 7 s on 8 vCPUs (AMD EPYC).", "PBEsol relaxation of a clean slab, 2 runs (64 atoms): 29 to 191 s each on 16 vCPUs (AMD EPYC).", "search for sites and paths on the learned potential PET-MAD-S v1.6.0 (65 atoms): 1,027 s on 8 vCPUs (AMD EPYC).", "PBEsol single points that steer the search in the DFT code, 9 runs (65 atoms): 104 to 292 s each on 16 vCPUs (AMD EPYC, Intel Xeon).", "search for sites and paths on the learned potential PET-OMAD-S v1.0.0, corrected to the DFT points so far, 4 runs (65 atoms): 192 to 308 s each on 8 vCPUs (AMD EPYC, Intel Xeon).", "PBEsol points that settle a minimum, and its search for lower states, in the DFT code, 2 runs (65 atoms): 354 to 382 s each on 16 vCPUs (AMD EPYC, Intel Xeon).", "PBEsol points that settle a saddle, and its search for lower states, in the DFT code (65 atoms): 330 s on 16 vCPUs (AMD EPYC).", "PBEsol single point of a clean slab, with the search for lower states, in the DFT code (64 atoms): 208 s on 16 vCPUs (AMD EPYC).", "PBEsol states of a free atom in the DFT code (1 atoms): 10 s on 8 vCPUs (AMD EPYC).", "r²SCAN+rVV10 single point of a clean slab, with the search for lower states, in the DFT code (64 atoms): 290 s on 16 vCPUs (AMD EPYC).", "r²SCAN+rVV10 states of a free atom in the DFT code (1 atoms): 25 s on 8 vCPUs (AMD EPYC).", "r²SCAN+rVV10 points that settle a minimum, and its search for lower states, in the DFT code, 2 runs (65 atoms): 1,587 to 4,972 s each on 16 vCPUs (AMD EPYC, Intel Xeon).", "r²SCAN+rVV10 points that settle a saddle, and its search for lower states, in the DFT code (65 atoms): 2,423 s on 16 vCPUs (Intel Xeon).", "RPBE relaxation of a bulk metal in the DFT code (1 atoms): 6 s on 8 vCPUs (AMD EPYC).", "RPBE relaxation of a clean slab, 2 runs (64 atoms): 44 to 376 s each on 16 vCPUs (AMD EPYC).", "RPBE single point of a clean slab, with the search for lower states, in the DFT code (64 atoms): 504 s on 16 vCPUs (AMD EPYC).", "RPBE states of a free atom in the DFT code (1 atoms): 9 s on 8 vCPUs (AMD EPYC).", "RPBE points that settle a minimum, and its search for lower states, in the DFT code, 2 runs (65 atoms): 556 to 599 s each on 16 vCPUs (AMD EPYC, Intel Xeon).", "RPBE points that settle a saddle, and its search for lower states, in the DFT code (65 atoms): 658 s on 16 vCPUs (Intel Xeon)."]}